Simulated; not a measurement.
{"formula": "CdSnAsP", "space_group": "I2_12_12_1", "property": "shifts of the vibrations at Γ with pressure", "method": {"name": "harmonic modes at Γ, from force constants by displacements in r²SCAN+rVV10, in cells with 1% less and more volume, with the shape and atoms relaxed", "program": "The DFT code, with our own scripts for the modes and their slopes", "known_error": "In our tests on 14 insulators without moments, half of 62 measured slopes, all under 10 cm⁻¹ per GPa, were met within 0.4, and nine in ten within 1.1."}, "notes": ["A Grüneisen parameter is −d ln ν/d ln V, and a slope is that times the frequency over the bulk modulus, both at zero pressure and 0 K.", "Under 50 cm⁻¹ neither a Grüneisen parameter nor a slope counts as a value, since a small error in the forces can change them much.", "In our tests, two codes' Grüneisen parameters differed by up to 0.15 for lines above 170 cm⁻¹, and mostly by up to 0.4 for those from 90 to 150, and none under 90 was compared. For a line near 90 cm⁻¹ that pressure softens fast, they were −5.9 and −4.4.", "Polar modes are taken at their transverse frequencies.", "The values leave out spin–orbit coupling."], "caution": "The crystal's structure or ground state is in some doubt; see the notes after the results.", "structure": {"cell": {"a": 5.967, "b": 6.04, "c": 11.78}, "sites": [["Cd", "4c", 0, 0.25, 0.1157], ["Sn", "4c", 0, 0.25, 0.6237], ["As", "4a", 0.2479, 0, 0.25], ["P", "4b", 0.25, 0.5122, 0]], "relaxed_in": "r²SCAN+rVV10", "starting_structure": "a calculated one, made by putting other elements into a structure from the Materials Project or the Crystallography Open Database and relaxing it with the learned potential PET-OMat"}, "values": {"highest_mode_slope_cm-1_per_GPa": 7.2, "highest_mode_gruneisen_parameter": 1.36, "least_gruneisen_parameter_of_modes_from_50_cm-1": -2.2, "modes": [{"frequency_cm-1": 49, "symmetry": "B2", "allowed_in": "Raman and infrared", "gruneisen_parameter": null, "slope_cm-1_per_GPa": null, "kinetic_energy_and_motion": "Cd 64%, Sn 16%"}, {"frequency_cm-1": 51, "symmetry": "B3", "allowed_in": "Raman and infrared", "gruneisen_parameter": -2.2, "slope_cm-1_per_GPa": -1.8, "kinetic_energy_and_motion": "Cd 66%"}, {"frequency_cm-1": 66, "symmetry": "B1", "allowed_in": "Raman and infrared", "gruneisen_parameter": -0.3, "slope_cm-1_per_GPa": -0.3, "kinetic_energy_and_motion": "Cd 45%, Sn 37%"}, {"frequency_cm-1": 70, "symmetry": "A", "allowed_in": "Raman", "gruneisen_parameter": -0.1, "slope_cm-1_per_GPa": -0.1, "kinetic_energy_and_motion": "Cd 63%, Sn 21%"}, {"frequency_cm-1": 80, "symmetry": "B2", "allowed_in": "Raman and infrared", "gruneisen_parameter": -0.3, "slope_cm-1_per_GPa": -0.4, "kinetic_energy_and_motion": "Sn 47%, As 29%, Cd 23%"}, {"frequency_cm-1": 89, "symmetry": "B3", "allowed_in": "Raman and infrared", "gruneisen_parameter": -0.1, "slope_cm-1_per_GPa": -0.1, "kinetic_energy_and_motion": "Sn 62%, Cd 26%"}, {"frequency_cm-1": 138, "symmetry": "B3", "allowed_in": "Raman and infrared", "gruneisen_parameter": 1.3, "slope_cm-1_per_GPa": 2.8, "kinetic_energy_and_motion": "Cd 58%, Sn 34%"}, {"frequency_cm-1": 145, "symmetry": "B2", "allowed_in": "Raman and infrared", "gruneisen_parameter": 1.5, "slope_cm-1_per_GPa": 3.4, "kinetic_energy_and_motion": "Sn 50%, Cd 48%"}, {"frequency_cm-1": 167, "symmetry": "A", "allowed_in": "Raman", "gruneisen_parameter": 1.0, "slope_cm-1_per_GPa": 2.6, "kinetic_energy_and_motion": "Sn 56%, Cd 34%"}, {"frequency_cm-1": 194, "symmetry": "B1", "allowed_in": "Raman and infrared", "gruneisen_parameter": 1.41, "slope_cm-1_per_GPa": 4.4, "kinetic_energy_and_motion": "As 83%, Cd 15%"}, {"frequency_cm-1": 197, "symmetry": "B2", "allowed_in": "Raman and infrared", "gruneisen_parameter": 1.63, "slope_cm-1_per_GPa": 5.1, "kinetic_energy_and_motion": "As 72%, Cd 28%"}, {"frequency_cm-1": 205, "symmetry": "A", "allowed_in": "Raman", "gruneisen_parameter": 1.33, "slope_cm-1_per_GPa": 4.3, "kinetic_energy_and_motion": "As 76%, Sn 17%"}, {"frequency_cm-1": 216, "symmetry": "B1", "allowed_in": "Raman and infrared", "gruneisen_parameter": 1.28, "slope_cm-1_per_GPa": 4.4, "kinetic_energy_and_motion": "As 78%, Sn 18%"}, {"frequency_cm-1": 224, "symmetry": "B3", "allowed_in": "Raman and infrared", "gruneisen_parameter": 1.3, "slope_cm-1_per_GPa": 4.7, "kinetic_energy_and_motion": "As 57%, Sn 40%"}, {"frequency_cm-1": 234, "symmetry": "B2", "allowed_in": "Raman and infrared", "gruneisen_parameter": 1.41, "slope_cm-1_per_GPa": 5.3, "kinetic_energy_and_motion": "As 63%, Sn 37%"}, {"frequency_cm-1": 275, "symmetry": "B3", "allowed_in": "Raman and infrared", "gruneisen_parameter": 1.62, "slope_cm-1_per_GPa": 7.1, "kinetic_energy_and_motion": "P 85%; stretches Cd–P"}, {"frequency_cm-1": 278, "symmetry": "B1", "allowed_in": "Raman and infrared", "gruneisen_parameter": 1.28, "slope_cm-1_per_GPa": 5.7, "kinetic_energy_and_motion": "P 92%; stretches Cd–P"}, {"frequency_cm-1": 305, "symmetry": "B2", "allowed_in": "Raman and infrared", "gruneisen_parameter": 1.48, "slope_cm-1_per_GPa": 7.3, "kinetic_energy_and_motion": "P 81%; stretches Sn–P and Cd–P"}, {"frequency_cm-1": 317, "symmetry": "A", "allowed_in": "Raman", "gruneisen_parameter": 1.41, "slope_cm-1_per_GPa": 7.2, "kinetic_energy_and_motion": "P 91%; stretches Cd–P and Sn–P"}, {"frequency_cm-1": 324, "symmetry": "B3", "allowed_in": "Raman and infrared", "gruneisen_parameter": 1.4, "slope_cm-1_per_GPa": 7.3, "kinetic_energy_and_motion": "P 85%, Sn 15%; stretches Sn–P"}, {"frequency_cm-1": 329, "symmetry": "B1", "allowed_in": "Raman and infrared", "gruneisen_parameter": 1.36, "slope_cm-1_per_GPa": 7.2, "kinetic_energy_and_motion": "P 90%; stretches Sn–P"}], "bulk_modulus_GPa": 62, "percent_change_of_axes_for_1_percent_of_volume": {"a": 0.35, "b": 0.31, "c": 0.34}}, "ground_state": {"method": "r²SCAN+rVV10", "program": "dft", "energy_above_hull_meV_per_atom": 4, "magnetic_order": "none"}, "notes_on_the_results": {"notes": ["A separate calculation of its harmonic spectrum, by frozen waves, found no imaginary mode at its own wavevectors.", "The remaining notes are on the crystal's structure and ground state.", "In r²SCAN+rVV10, a gap as narrow as this crystal's is often half the real one, or less."]}, "run_times": {"this_property": ["r²SCAN+rVV10 relaxation in a fixed cell, 6 runs (8 atoms, 200 k-points): from 9 s (1 step) to 19 s (6 steps) on 16 vCPUs (AMD EPYC), summing to 77 s.", "r²SCAN+rVV10 finite-difference Γ-point phonons with their ground state, 4 runs (8 atoms): from 96 s (200 k-points) to 5.5 min (720 k-points) on 16 vCPUs (AMD EPYC), summing to 17 min.", "Together these used 4.8 vCPU-hours."]}}